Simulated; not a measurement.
{"material": "amorphous Mg₀.₇Tb₀.₃O₁.₁₅ on GaN", "family": "amorphous insulators on GaN and silicon carbide", "design": {"channel": "GaN", "host": "Mg", "guest": "Tb", "share": 0.3, "nitrogen": 0}, "what": "one cell of amorphous Mg₀.₇Tb₀.₃O₁.₁₅", "formula": "Mg38Tb16O62", "method": "Quenched from the melt with the learned potential PET-MAD, which also gave the vibrations, and relaxed with its cell in r²SCAN (our DFT code). The gap with vibrations is from one snapshot, so its difference from the gap at rest is noisy. A gap is at Γ. It passes over one filled level for every 20 anions, and up to as many empty ones that are spread over fewer than ten atoms. The optical permittivity is from r²SCAN in VASP.", "check_against_measurements": {"summary": "Barriers for holes were compared with 18 photoemission values from three groups, mostly of simple oxides on GaN. A change of insulator within one group's values was 0.63 eV off, against 1.03 eV for predicting no change, but among the metal oxides alone it was hardly better than predicting no change. Barriers for electrons failed the same check (1.6 eV off, no better than no change), and oxynitrides, the interface's own dipole and the other properties are unchecked.", "properties": {"barrier for holes": {"bar": "missed, with an error in a change of 0.63 eV, where 0.5 was allowed and predicting no change gives 1.03", "least_change_taken_as_resolved": "0.65 eV"}}, "failed": {"barrier for electrons": "an error in a change of 1.63 eV, against a bar of 0.50 and 1.60 for predicting no change"}}, "known_limit": "Against 12 measured cases on GaN and SiC, ten of this method's conduction edges were within about 0.8 eV, as often high as low. MgO's was about 3 eV too low, and that of an oxide of Al and Ti 1.5 eV too high. So a change in the barrier for electrons between insulators was no better than predicting none. Where our DFT code holds a lanthanide's 4f shell in the core, it uses pslibrary's PAW files with an added f projector. That projector was set by agreement with VASP, so a repeat in VASP isn't wholly independent.", "caveats": ["The learned potential treated Tb as Y. DFT has Tb with its 4f shell in the core, so the edges leave out any 4f levels.", "By our own rule, a cell is partly crystallised if its cations' strongest Bragg peak is over half a perfect crystal's. Glassy ones have 0.15 to 0.4 of it, and some lie between.", "The hybrid's gaps of these glasses can miss those of real films by about 2 eV either way. Silica's is 9.9 eV against a measured 8.9 (Afanas'ev and Stesmans, 2000), and MgO's barriers on GaN are 2.3 eV for holes and 0.1 for electrons, against a measured 1.2 and 2.8 (Supardan and colleagues, 2019)."], "quench_ps": 13.8, "partly_crystallised": false, "density_g_cm3": 4.878, "optical_permittivity_zz": 3.241, "gap_ev": {"r2scan": 3.483, "hse06": 4.423, "dielectric_dependent_pbe0": 5.683, "dielectric_dependent_pbe0_with_vibrations": 5.692}, "cations": {"Mg": {"anions_around": 4.395, "median_bond_angstrom": 2.008}, "Tb": {"anions_around": 5.938, "median_bond_angstrom": 2.288}}, "largest_force_left_ev_angstrom": 0.009, "structure_from_learned_potential": {"lattice_angstrom": [[11.494, 0.0, 0.0], [0.0, 11.494, 0.0], [0.0, 0.0, 11.494]], "sites_fractional": [["O", 0.7484, 0.6648, 0.2161], ["Mg", 0.7643, 0.2521, 0.3616], ["O", 0.9265, 0.3044, 0.3315], ["Mg", 0.5277, 0.9876, 0.268], ["Mg", 0.1655, 0.769, 0.4832], ["O", 0.5432, 0.282, 0.0521], ["Tb", 0.7489, 0.8543, 0.1313], ["Mg", 0.2733, 0.0371, 0.1225], ["Mg", 0.0329, 0.8524, 0.9979], ["O", 0.0934, 0.711, 0.9145], ["O", 0.6954, 0.3389, 0.4911], ["Tb", 0.4875, 0.925, 0.9834], ["O", 0.8375, 0.2172, 0.0145], ["O", 0.124, 0.1742, 0.8549], ["Mg", 0.43, 0.8518, 0.4702], ["O", 0.0374, 0.1132, 0.6342], ["O", 0.6487, 0.8694, 0.2963], ["Mg", 0.6641, 0.1822, 0.1396], ["O", 0.082, 0.9931, 0.4312], ["O", 0.4034, 0.934, 0.1612], ["O", 0.3924, 0.7882, 0.8809], ["Tb", 0.7819, 0.7017, 0.4124], ["O", 0.4449, 0.0159, 0.4173], ["Mg", 0.8621, 0.32, 0.8701], ["O", 0.2223, 0.205, 0.4867], ["O", 0.9282, 0.5576, 0.7225], ["Mg", 0.623, 0.4314, 0.1086], ["Mg", 0.0108, 0.4631, 0.3695], ["O", 0.8858, 0.2898, 0.7007], ["Mg", 0.5672, 0.132, 0.4692], ["Tb", 0.0213, 0.1809, 0.451], ["Mg", 0.292, 0.5612, 0.6029], ["Mg", 0.1206, 0.7861, 0.7522], ["O", 0.1648, 0.5936, 0.4908], ["O", 0.3161, 0.1703, 0.2197], ["Mg", 0.1912, 0.2798, 0.217], ["O", 0.2576, 0.3941, 0.6649], ["O", 0.2897, 0.8476, 0.5669], ["O", 0.7023, 0.2495, 0.8245], ["Tb", 0.7513, 0.5797, 0.8297], ["Mg", 0.3616, 0.2631, 0.6179], ["O", 0.7212, 0.3363, 0.2099], ["Mg", 0.9526, 0.0981, 0.0775], ["O", 0.8715, 0.0167, 0.2023], ["Mg", 0.1313, 0.2874, 0.9774], ["O", 0.4793, 0.3119, 0.7551], ["Mg", 0.6253, 0.3201, 0.6575], ["Mg", 0.1492, 0.4995, 0.1623], ["Tb", 0.9015, 0.3492, 0.148], ["O", 0.5824, 0.0019, 0.8326], ["O", 0.6127, 0.6026, 0.4307], ["O", 0.5034, 0.4983, 0.2085], ["Mg", 0.5794, 0.3392, 0.8957], ["Mg", 0.8864, 0.6243, 0.123], ["O", 0.867, 0.5288, 0.9783], ["O", 0.936, 0.9919, 0.9452], ["O", 0.523, 0.7983, 0.6032], ["O", 0.0352, 0.3887, 0.8836], ["O", 0.0595, 0.2264, 0.1226], ["Mg", 0.0215, 0.618, 0.588], ["Tb", 0.8431, 0.4351, 0.581], ["O", 0.8379, 0.105, 0.4715], ["Tb", 0.0183, 0.8969, 0.2684], ["O", 0.0397, 0.3692, 0.5285], ["O", 0.0416, 0.7879, 0.6021], ["O", 0.8741, 0.8642, 0.3843], ["Tb", 0.5562, 0.6848, 0.248], ["Tb", 0.0827, 0.3021, 0.7108], ["O", 0.6174, 0.4991, 0.9477], ["Mg", 0.387, 0.4592, 0.7799], ["Mg", 0.3862, 0.2317, 0.0707], ["Mg", 0.5189, 0.6601, 0.9261], ["O", 0.1729, 0.4177, 0.3121], ["O", 0.3929, 0.7382, 0.3402], ["O", 0.4398, 0.5879, 0.6845], ["Tb", 0.6612, 0.8727, 0.7034], ["O", 0.2286, 0.6621, 0.7275], ["O", 0.7792, 0.7892, 0.5847], ["Mg", 0.7724, 0.0016, 0.3426], ["Mg", 0.3813, 0.7581, 0.7018], ["Mg", 0.5772, 0.6256, 0.6005], ["Mg", 0.3507, 0.156, 0.3844], ["O", 0.6527, 0.0184, 0.0642], ["O", 0.9879, 0.5115, 0.1966], ["O", 0.6251, 0.14, 0.6245], ["Tb", 0.2783, 0.7903, 0.1934], ["O", 0.6517, 0.7337, 0.8289], ["O", 0.2568, 0.3628, 0.0752], ["O", 0.9087, 0.5694, 0.4612], ["O", 0.2746, 0.6052, 0.1648], ["O", 0.3769, 0.5437, 0.9294], ["O", 0.682, 0.4915, 0.6755], ["O", 0.1535, 0.9489, 0.7752], ["Mg", 0.3753, 0.4922, 0.0884], ["Mg", 0.2654, 0.6678, 0.8935], ["Mg", 0.2785, 0.5886, 0.3523], ["Mg", 0.2123, 0.3893, 0.4792], ["O", 0.3656, 0.4843, 0.4557], ["O", 0.3446, 0.1098, 0.6984], ["O", 0.146, 0.7653, 0.3169], ["O", 0.5674, 0.7633, 0.0682], ["O", 0.9289, 0.7878, 0.1149], ["O", 0.8294, 0.0058, 0.7263], ["O", 0.1464, 0.9258, 0.1152], ["Mg", 0.2566, 0.0705, 0.8422], ["Mg", 0.509, 0.128, 0.7483], ["O", 0.4573, 0.2612, 0.4706], ["Tb", 0.5319, 0.426, 0.3955], ["Mg", 0.0088, 0.5574, 0.8762], ["Tb", 0.9194, 0.9235, 0.5599], ["Mg", 0.0125, 0.0472, 0.7983], ["Mg", 0.7971, 0.1505, 0.6368], ["Tb", 0.2103, 0.0181, 0.5915], ["Tb", 0.7508, 0.0756, 0.9003], ["O", 0.3513, 0.0888, 0.9792], ["O", 0.645, 0.1233, 0.3097]]}, "structure_after_r2scan": {"lattice_angstrom": [[11.676, -0.281, -0.118], [-0.281, 11.341, -0.082], [-0.118, -0.082, 11.47]], "sites_fractional": [["O", 0.7405, 0.6525, 0.2101], ["Mg", 0.7627, 0.2564, 0.3592], ["O", 0.9227, 0.3102, 0.3387], ["Mg", 0.5285, 0.9858, 0.2703], ["Mg", 0.1652, 0.7626, 0.4803], ["O", 0.5431, 0.2844, 0.0534], ["Tb", 0.7464, 0.8537, 0.1222], ["Mg", 0.2779, 0.0336, 0.1219], ["Mg", 0.0316, 0.8529, 0.9961], ["O", 0.0982, 0.7123, 0.9159], ["O", 0.6941, 0.3332, 0.4915], ["Tb", 0.4862, 0.9284, 0.9826], ["O", 0.85, 0.2196, 0.0092], ["O", 0.1273, 0.1755, 0.8579], ["Mg", 0.4248, 0.8542, 0.472], ["O", 0.0355, 0.1144, 0.6351], ["O", 0.6483, 0.8699, 0.2884], ["Mg", 0.6558, 0.185, 0.1393], ["O", 0.0764, 0.9946, 0.4294], ["O", 0.4034, 0.9325, 0.1617], ["O", 0.3916, 0.7886, 0.8754], ["Tb", 0.7842, 0.6889, 0.4104], ["O", 0.449, 0.0157, 0.4161], ["Mg", 0.8651, 0.3376, 0.8773], ["O", 0.224, 0.2031, 0.483], ["O", 0.9306, 0.558, 0.727], ["Mg", 0.6278, 0.4437, 0.1119], ["Mg", 0.0201, 0.4708, 0.3744], ["O", 0.8875, 0.2907, 0.7059], ["Mg", 0.5729, 0.1376, 0.4699], ["Tb", 0.0186, 0.1822, 0.4499], ["Mg", 0.2943, 0.5587, 0.6034], ["Mg", 0.1211, 0.7848, 0.7527], ["O", 0.1681, 0.5872, 0.4864], ["O", 0.3214, 0.1695, 0.2223], ["Mg", 0.1991, 0.2754, 0.2204], ["O", 0.2612, 0.3921, 0.6666], ["O", 0.2881, 0.8488, 0.5668], ["O", 0.7037, 0.2652, 0.8305], ["Tb", 0.7491, 0.5831, 0.8283], ["Mg", 0.3599, 0.2629, 0.6175], ["O", 0.7236, 0.3394, 0.2063], ["Mg", 0.9518, 0.0976, 0.0768], ["O", 0.8716, 0.0164, 0.2019], ["Mg", 0.1305, 0.2862, 0.9832], ["O", 0.4812, 0.3112, 0.7543], ["Mg", 0.6269, 0.3193, 0.6613], ["Mg", 0.1483, 0.4933, 0.1598], ["Tb", 0.9041, 0.3481, 0.1527], ["O", 0.5787, 0.0053, 0.8306], ["O", 0.6081, 0.6041, 0.4303], ["O", 0.501, 0.4949, 0.2084], ["Mg", 0.5786, 0.3413, 0.8986], ["Mg", 0.8814, 0.6188, 0.1225], ["O", 0.8636, 0.5126, 0.9753], ["O", 0.9345, 0.9887, 0.9443], ["O", 0.5192, 0.8023, 0.6016], ["O", 0.0458, 0.3953, 0.8922], ["O", 0.0605, 0.2283, 0.1306], ["Mg", 0.034, 0.6109, 0.5954], ["Tb", 0.8451, 0.4334, 0.583], ["O", 0.8373, 0.1013, 0.4717], ["Tb", 0.0152, 0.8955, 0.2666], ["O", 0.0443, 0.3715, 0.5338], ["O", 0.0443, 0.7869, 0.5979], ["O", 0.8697, 0.859, 0.3805], ["Tb", 0.5509, 0.6899, 0.248], ["Tb", 0.0832, 0.3054, 0.7173], ["O", 0.6134, 0.5072, 0.9462], ["Mg", 0.3918, 0.4568, 0.7798], ["Mg", 0.387, 0.2337, 0.0721], ["Mg", 0.5184, 0.6618, 0.9201], ["O", 0.1729, 0.4153, 0.3113], ["O", 0.3886, 0.7372, 0.3418], ["O", 0.44, 0.5933, 0.689], ["Tb", 0.6614, 0.8788, 0.7019], ["O", 0.221, 0.6586, 0.7216], ["O", 0.7725, 0.7842, 0.5831], ["Mg", 0.772, 0.9994, 0.3393], ["Mg", 0.3803, 0.7628, 0.7001], ["Mg", 0.5749, 0.6314, 0.5992], ["Mg", 0.353, 0.151, 0.3877], ["O", 0.6562, 0.0227, 0.0597], ["O", 0.9925, 0.5188, 0.1969], ["O", 0.628, 0.1359, 0.6284], ["Tb", 0.2712, 0.7876, 0.1939], ["O", 0.6558, 0.7403, 0.8304], ["O", 0.2619, 0.3567, 0.0777], ["O", 0.9151, 0.5689, 0.4649], ["O", 0.2764, 0.6006, 0.1642], ["O", 0.3743, 0.5432, 0.9275], ["O", 0.6816, 0.4957, 0.6697], ["O", 0.1468, 0.9503, 0.7754], ["Mg", 0.3754, 0.4928, 0.0861], ["Mg", 0.2655, 0.6634, 0.888], ["Mg", 0.2844, 0.5803, 0.3516], ["Mg", 0.2123, 0.3849, 0.4798], ["O", 0.3675, 0.4802, 0.4578], ["O", 0.3408, 0.1088, 0.698], ["O", 0.14, 0.7658, 0.3155], ["O", 0.563, 0.7639, 0.0658], ["O", 0.9223, 0.7844, 0.1068], ["O", 0.8292, 0.0078, 0.7253], ["O", 0.145, 0.9258, 0.1167], ["Mg", 0.2548, 0.074, 0.843], ["Mg", 0.5047, 0.1246, 0.7431], ["O", 0.4604, 0.2586, 0.4781], ["Tb", 0.5297, 0.4244, 0.3945], ["Mg", 0.0079, 0.5593, 0.8825], ["Tb", 0.9177, 0.919, 0.5593], ["Mg", 0.0101, 0.0471, 0.8002], ["Mg", 0.799, 0.1495, 0.6334], ["Tb", 0.2009, 0.0159, 0.5916], ["Tb", 0.7508, 0.0852, 0.8963], ["O", 0.3529, 0.0866, 0.9797], ["O", 0.646, 0.1239, 0.3082]]}, "run_times": ["r²SCAN and HSE06 on the channel's crystal in our DFT code (4 atoms): 11 s on 16 vCPUs (Intel Xeon).", "melt, quench and vibrations of the glass with PET-MAD, 6 runs (116 atoms): 1,697 to 2,858 s each on 4 vCPUs (AMD EPYC).", "r²SCAN relaxation of the glass in our DFT code, 6 runs (116 atoms): 126 to 514 s each on 16 vCPUs (Intel Xeon).", "levels of the glass in our DFT code, once with HSE06 and twice with dielectric-dependent PBE0, 6 runs (116 atoms): 376 to 1,249 s each on 16 vCPUs (Intel Xeon).", "melt and quench of the insulator on the channel with PET-MAD, 10 runs (306 atoms): 1,221 to 1,643 s each on 16 vCPUs (AMD EPYC, Intel Xeon).", "r²SCAN relaxation of the stack in our DFT code, 10 runs (396 atoms): 517 to 2,333 s each on 16 vCPUs (Intel Xeon)."]}